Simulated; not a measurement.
{"formula": "KIn2NpCl6", "space_group": "R3", "property": "band gap", "method": {"name": "HSE06, without phonons or spin–orbit coupling", "program": "dft", "known_error": "We have no test on such magnets, and in our tests on four magnetic dioxides of actinides HSE06 missed the measured gap by 0.3 eV on average."}, "notes": ["The least direct gap is taken within one spin.", "Spin–orbit coupling, which is left out, splits a partly filled f shell, and may change this gap markedly.", "Coordinates of k are in the reciprocal axes of the conventional cell.", "The remaining notes are on the crystal's structure and ground state.", "A partly filled 5f shell has several states in r²SCAN, and a calculation can end in one that is up to 0.1 eV per atom above the lowest, with another gap and another ranking of the magnetic orders.", "The ground state's moments on neptunium are the spins alone, without the orbital moments that spin–orbit coupling brings. The real moments on neptunium, and their order, may be quite different, or they may vanish.", "r²SCAN puts the filled 5f levels of neptunium too high and the empty ones too low, so the real gap may be much wider than r²SCAN's, as it was by 1.5 to 2 eV in our tests of three dioxides.", "r²SCAN+rVV10 can choose the wrong magnetic order, or give one to a crystal that really has none."], "caution": "The crystal's structure or ground state is in some doubt; see the notes after the results.", "values": {"band_gap_eV": 3.54, "gap_type": "indirect", "valence_top_at": "zone-boundary point k = (0, 0, 1.5)", "conduction_bottom_at": "zone-boundary point k = (0, 0.5, 1)", "least_direct_gap_eV": 3.6, "least_direct_gap_at": "zone-boundary point k = (0, 0.5, 1)", "band_gap_with_spin_orbit_eV": null}, "structure": {"cell": {"a": 7.919, "c": 17.476}, "sites": [["K", "3a", 0, 0, 0], ["In", "3a", 0, 0, 0.2396], ["In", "3a", 0, 0, 0.7525], ["Np", "3a", 0, 0, 0.5205], ["Cl", "9b", 0.0075, 0.2614, 0.6277], ["Cl", "9b", 0.0752, 0.7442, 0.1152]], "relaxed_in": "r²SCAN+rVV10", "starting_structure": "a calculated one from the Alexandria database"}, "ground_state": {"method": "r²SCAN+rVV10", "program": "dft", "energy_above_hull_meV_per_atom": 80, "band_gap_eV": 1.91, "band_gap_with_spin_orbit_eV": 1.83, "magnetic_order": "ferromagnetic", "kind_of_order_is_decided_in_this_method": false}, "notes_on_the_results": {"notes": ["Both edges belong to the majority spin.", "HSE06 with spin–orbit coupling isn't set up here for magnets. The change that the coupling makes in r²SCAN+rVV10 would leave a gap of 3.47 eV, but what it does to this partly filled shell there needn't hold in HSE06.", "The remaining notes are on the crystal's structure and ground state.", "The crystal's relaxation moved far from the starting structure.", "The magnetic order is undecided, since the lowest states are too close to rank with confidence. The spins lie 7.4 Å or more apart and hardly couple, so they would be paramagnetic at all but the lowest temperatures."]}, "run_times": {"this_property": ["HSE06 single point with band energies, 2 runs (10 atoms, 3×3×3 k-mesh, bands at 5 k-points, spin-polarised): 2.3 to 4.5 min each on 16 vCPUs (Intel Xeon).", "PBEsol+U single point, 3 runs (10 atoms, 2×2×2 k-mesh, spin-polarised): 10 to 59 s each on 4 vCPUs (Intel Xeon), summing to 1.9 min.", "PBEsol+U search for the lowest filling of the orbitals (10 atoms, 2×2×2 k-mesh, spin-polarised, light settings): 2.5 min on 4 vCPUs (Intel Xeon).", "Together these used 2.1 vCPU-hours."]}}